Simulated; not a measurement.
{"formula": "Zn3CoAl8O16", "space_group": "P-4m2", "property": "band gap", "method": {"name": "HSE06, without phonons or spin–orbit coupling", "program": "dft", "known_error": "In our tests on 44 magnetic insulators of 3d metals, HSE06 missed the measured gap, mostly an edge of absorption, by 0.7 eV on average, and was usually too wide."}, "notes": ["Excitations within a partly filled d shell can absorb light far below this gap.", "The remaining notes are on the crystal's structure and ground state.", "r²SCAN+U can choose the wrong magnetic order, or give one to a crystal that really has none."], "values": {"band_gap_eV": 5.04, "gap_type": null, "least_direct_gap_eV": null, "sizes_of_the_largest_moments_within_atomic_spheres_μB": {"Co": 2.51}}, "structure": {"cell": {"a": 5.718, "c": 8.086}, "sites": [["Zn", "1a", 0, 0, 0], ["Zn", "2g", 0, 0.5, 0.2498], ["Co", "1c", 0.5, 0.5, 0.5], ["Al", "4j", 0.25, 0, 0.3746], ["Al", "4k", 0.2497, 0.5, 0.8753], ["O", "4j", 0.2218, 0, 0.6108], ["O", "4j", 0.2781, 0, 0.1386], ["O", "4k", 0.2206, 0.5, 0.6402], ["O", "4k", 0.2784, 0.5, 0.1109]], "relaxed_in": "r²SCAN+U (U = 2.3 eV on Co)", "starting_structure": "a calculated one from the Alexandria database"}, "ground_state": {"method": "r²SCAN+U", "program": "dft", "energy_above_hull_meV_per_atom": 0, "band_gap_eV": 4.2, "magnetic_order": "antiferromagnetic"}, "notes_on_the_results": {"notes": ["Whether the gap is direct is left open, since the calculated cell, of 56 atoms, is nearly 4 copies of a smaller one, whose bands it folds together."]}, "run_times": {"this_property": ["HSE06 single point with band energies (56 atoms, 16 k-points, bands at 3 k-points, spin-polarised): 2.4 min on 32 vCPUs (AMD EPYC)."]}}